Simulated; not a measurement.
{"formula": "CaIF", "space_group": "P4/nmm", "property": "one free layer's structure and bands, and the energy to peel it off the crystal", "method": {"name": "r²SCAN+rVV10, with HSE06 for the gap that is marked so", "program": "dft", "known_error": "In our tests its exfoliation energies lay within the wide scatter of measurements for three crystals and 35% under the one measurement for a fourth, the gaps of 11 monolayers were on average a fifth narrower than tunnelling spectra give on a substrate (which itself narrows them), and the ionisation energies of three dichalcogenides were within 0.15 eV of the usual values on a substrate, so that with the narrow gaps their affinities came out 0.4 to 0.6 eV too large, while wide-gap BN's ionisation energy was 1.5 eV too small. Those tests were all without HSE06."}, "notes": ["The layer's other figures leave out spin–orbit coupling.", "The shortest contact between the crystal's layers is I–I.", "The layer was relaxed with about 14 Å of vacuum between its images, keeping its symmetry, and wasn't tested for distortions or unstable vibrations. Its cell is converged to about 0.3% by its stress, with any steps made between relaxations in fixed cells.", "The space group and the ground state are the bulk crystal's, as are the sizes of the errors in the later notes, though their warnings about the method hold for the layer too.", "The remaining notes are on the crystal's structure and ground state.", "The gap of a halide in r²SCAN+rVV10 is typically 25 to 35% too narrow, by our tests.", "With spin–orbit coupling a gap in r²SCAN+rVV10 is usually too narrow, so it needn't be nearer the real one than the gap without."], "caution": "Some of these results are doubtful; see the notes after them.", "values": {"exfoliation_energy_meV_per_Å2": 14.7, "exfoliation_energy_meV_per_atom": 39, "layer_band_gap_eV": 4.73, "layer_gap_is_direct": false, "layer_least_direct_gap_eV": 4.95, "layer_valence_top_at": "X", "layer_conduction_bottom_at": "Γ", "layer_band_gap_hse06_eV": 5.33, "layer_band_gap_with_spin_orbit_eV": 4.62, "layer_ionisation_energy_eV": 6.75, "layer_electron_affinity_eV": 2.02, "layer_magnetic_order": "none", "layer_thickness_between_outermost_nuclei_Å": 5.81, "layer_strain_when_freed_percent": -0.2, "layer_spacing_in_the_crystal_Å": 9.0, "shortest_contact_between_layers_Å": 4.28}, "structure": {"free_layer": {"layer_group_in_its_standard_setting": "p4/nmm", "cell": {"a": 3.982, "b": 3.982, "gamma": 90.0}, "columns": ["element", "x", "y", "height_Å"], "atoms": [["Ca", 0.5, 0.5, -1.253], ["Ca", 0.0, 0.0, 1.253], ["I", 0.0, 0.0, -2.905], ["I", 0.5, 0.5, 2.905], ["F", 0.0, 0.5, 0.0], ["F", 0.5, 0.0, 0.0]], "relaxed_in": "r²SCAN+rVV10"}, "bulk_crystal": {"origin_choice": 2, "cell": {"a": 3.989, "c": 8.998}, "sites": [["Ca", "2c", 0.25, 0.25, 0.139], ["I", "2c", 0.25, 0.25, 0.6789], ["F", "2a", 0.75, 0.25, 0]], "relaxed_in": "r²SCAN+rVV10", "starting_structure": "a calculated one, made by putting other elements into a structure from the Materials Project or the Crystallography Open Database and relaxing it with the learned potential PET-OMat"}}, "ground_state": {"method": "r²SCAN+rVV10", "program": "dft", "energy_above_hull_meV_per_atom": 0, "magnetic_order": "none"}, "notes_on_the_results": {"notes": ["Where the edges lie is less sure than the gap, since other valleys may come close.", "In HSE06, by the DFT code, at the same positions and without spin–orbit coupling, the layer's gap is 5.33 eV, indirect by 0.32 eV. The crystal's gap in HSE06 is 5.26 eV.", "In the DFT code's r²SCAN+rVV10, the layer's gap is 4.62 eV with spin–orbit coupling and 4.73 eV without."]}, "run_times": {"this_property": ["r²SCAN+rVV10 single point, 5 runs (6 atoms): from 5 s (36 k-points, cell with vacuum) to 7 s (108 k-points) on 4 vCPUs (AMD EPYC), summing to 31 s.", "r²SCAN+rVV10 relaxation in a fixed cell, 3 runs (6 atoms, 36 k-points, cell with vacuum): from 7 s (3 steps) to 10 s (4 steps) on 4 vCPUs (AMD EPYC), summing to 27 s.", "r²SCAN+rVV10 single point with band energies, 4 runs (6 atoms, cell with vacuum): from 6 s (36 k-points, bands at 15 k-points) to 13 s (36 k-points, bands at 40 k-points) on 4 vCPUs (AMD EPYC), summing to 37 s.", "HSE06 single point with band energies, 2 runs (6 atoms): 10 s (75 k-points, bands at 2 k-points) and 14 s (25 k-points, bands at 3 k-points, cell with vacuum) on 16 vCPUs (AMD EPYC).", "r²SCAN+rVV10+SOC single point with band energies, 2 runs (6 atoms, 25 k-points, cell with vacuum): 6 s (with a search for the band edges over many further k-points) and 9 s (bands at 11 k-points) on 16 vCPUs (AMD EPYC).", "Together these used 17 vCPU-minutes."]}}